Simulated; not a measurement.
{"formula": "CuGaTe2", "space_group": "I-42d", "property": "phonon spectrum", "method": {"name": "harmonic phonons by finite displacements in r²SCAN+rVV10", "program": "The DFT code for the forces and phonopy 4.13 for the interpolation, with our own scripts for the force constants and sums", "known_error": "In our tests of r²SCAN on insulators without moments, the highest optical frequency at Γ, without any longitudinal shift, was typically 1.3% from the measured one (91 crystals) and the entropy at 298 K 1.2% (62), with nine in ten within about 6 and 4%, but one soft polar mode was 30% too low."}, "notes": ["The force constants are from frozen waves at 4 distinct wavevectors, on a superlattice that is at least 11 Å across.", "The LO–TO splitting is from Born charges and ε∞ found by perturbation theory with r²SCAN.", "The optical frequencies at Γ are without the shift of the longitudinal modes.", "The sums over the modes are given whether or not the crystal survives to each temperature, and leave out anharmonicity and thermal expansion.", "An instability between the calculated wavevectors could be missed, as could a weak one to a uniform strain.", "The Debye temperature is that of a Debye spectrum with the same mean frequency, and can lie far from the usual one, which rests on the sound waves.", "The dispersion's lines are in the reciprocal axes of the conventional cell, and run from Γ up to the wave that doubles the primitive cell. A point with * is interpolated, which is least sure for the lowest branches, and can make a real mode imaginary. At ζ = 0 the longitudinal modes have their shift for that direction.", "Wavevectors q are in the reciprocal axes of the conventional cell.", "The values leave out spin–orbit coupling.", "The remaining notes are on the crystal's structure and ground state.", "r²SCAN+rVV10 puts Cu's and Ag's filled d levels too high, so such a compound's gap is typically 0.6 to 1.1 eV too narrow, and can close.", "With spin–orbit coupling a gap in r²SCAN+rVV10 is usually too narrow, so it needn't be nearer the real one than the gap without."], "caution": "The crystal's structure or ground state is in some doubt; see the notes after the results.", "structure": {"cell": {"a": 5.998, "c": 11.964}, "sites": [["Cu", "4a", 0, 0, 0], ["Ga", "4b", 0, 0, 0.5], ["Te", "8d", 0.2383, 0.25, 0.125]], "relaxed_in": "r²SCAN+rVV10", "starting_structure": "a calculated one from the Materials Project"}, "values": {"has_imaginary_modes": false, "highest_frequency_cm-1": 220, "optical_frequencies_at_gamma_cm-1": [58, 58, 76, 78, 78, 82, 136, 137, 151, 151, 151, 164, 175, 175, 179, 200, 200, 201, 208, 208, 210], "highest_longitudinal_frequency_at_gamma_cm-1": 219, "frequencies_at_zone_boundary_cm-1": {"q = (1/2, 1/2, 0)": [43, 43, 45, 45, 52, 52, 76, 76, 117, 117, 140, 140, 161, 161, 168, 168, 178, 178, 202, 202, 208, 208, 212, 212], "q = (0, 0, 1)": [50, 50, 52, 52, 58, 58, 62, 62, 96, 96, 151, 151, 156, 156, 175, 175, 175, 175, 198, 198, 211, 211, 218, 218], "q = (1/2, 0, 1/2)": [50, 50, 60, 62, 63, 68, 82, 82, 100, 103, 128, 133, 156, 160, 167, 175, 177, 178, 196, 200, 202, 210, 211, 220]}, "dispersion_cm-1": {"(ζ, 0, 0)": {"ζ = 0": [0, 0, 0, 58, 58, 76, 78, 78, 82, 136, 137, 151, 151, 151, 164, 175, 176, 179, 200, 201, 201, 209, 210, 219], "ζ = 1/4*": [29, 35, 48, 62, 62, 67, 72, 81, 84, 130, 131, 144, 156, 158, 160, 176, 176, 178, 197, 202, 203, 208, 211, 219], "ζ = 1/2*": [51, 53, 55, 55, 72, 76, 77, 78, 94, 116, 117, 137, 155, 163, 166, 175, 177, 178, 196, 201, 203, 211, 211, 219], "ζ = 3/4*": [52, 52, 56, 58, 62, 64, 66, 70, 101, 102, 131, 144, 155, 163, 172, 175, 176, 177, 199, 201, 206, 208, 216, 219], "ζ = 1": [50, 50, 52, 52, 58, 58, 62, 62, 96, 96, 151, 151, 156, 156, 175, 175, 175, 175, 198, 198, 211, 211, 218, 218]}, "(ζ, ζ, 0)": {"ζ = 0": [0, 0, 0, 58, 58, 76, 78, 78, 82, 136, 137, 151, 151, 151, 164, 175, 176, 179, 200, 201, 201, 209, 210, 219], "ζ = 1/8*": [18, 23, 38, 59, 63, 69, 74, 80, 83, 134, 134, 146, 153, 155, 162, 176, 176, 179, 199, 201, 202, 208, 210, 219], "ζ = 1/4*": [32, 44, 58, 58, 60, 72, 74, 75, 80, 133, 133, 139, 157, 159, 160, 175, 177, 178, 198, 202, 204, 206, 211, 217], "ζ = 3/8*": [43, 47, 48, 56, 56, 58, 65, 82, 98, 130, 137, 137, 158, 160, 164, 174, 177, 178, 200, 202, 207, 207, 212, 214], "ζ = 1/2": [43, 43, 45, 45, 52, 52, 76, 76, 117, 117, 140, 140, 161, 161, 168, 168, 178, 178, 202, 202, 208, 208, 212, 212]}, "(0, 0, ζ)": {"ζ = 0": [0, 0, 0, 58, 58, 77, 78, 78, 82, 136, 137, 151, 151, 151, 164, 175, 175, 181, 200, 200, 209, 209, 210, 214], "ζ = 1/4*": [15, 15, 26, 58, 58, 75, 75, 75, 79, 138, 140, 145, 152, 152, 168, 175, 175, 181, 199, 199, 210, 210, 210, 214], "ζ = 1/2*": [29, 29, 51, 57, 57, 69, 69, 70, 72, 132, 143, 145, 154, 154, 171, 175, 175, 179, 198, 198, 210, 213, 214, 214], "ζ = 3/4*": [41, 41, 55, 55, 62, 62, 64, 65, 75, 115, 148, 150, 156, 156, 173, 175, 175, 177, 198, 198, 211, 212, 217, 217], "ζ = 1": [50, 50, 52, 52, 58, 58, 62, 62, 96, 96, 151, 151, 156, 156, 175, 175, 175, 175, 198, 198, 211, 211, 218, 218]}}, "density_of_states": {"bin_width_cm-1": 20, "percent_of_modes": [0, 2, 16, 15, 3, 3, 10, 6, 20, 4, 21]}, "mean_frequency_cm-1": 134, "mean_frequency_by_element_cm-1": {"Cu": 131, "Ga": 163, "Te": 121}, "debye_temperature_of_the_mean_frequency_K": 257, "widest_gap_cm-1": 15, "branch_groups": [{"branches": 18, "range_cm-1": [0, 181], "kinetic_energy_percent": {"Te": 55, "Cu": 33, "Ga": 12}}, {"branches": 6, "range_cm-1": [196, 220], "kinetic_energy_percent": {"Ga": 65, "Te": 34}}], "zero_point_energy_meV_per_atom": 24.9, "vibrational_free_energy_meV_per_atom": {"50 K": 24, "100 K": 18, "200 K": -6, "298 K": -42, "600 K": -196, "1000 K": -460}, "vibrational_entropy_J_per_K_mol_atoms": {"50 K": 6.1, "100 K": 15.9, "200 K": 30.3, "298 K": 39.7, "600 K": 56.8, "1000 K": 69.4}, "isochoric_heat_capacity_J_per_K_mol_atoms": {"50 K": 10.0, "100 K": 18.1, "200 K": 22.8, "298 K": 23.9, "600 K": 24.7, "1000 K": 24.9}, "isochoric_specific_heat_at_298_K_J_per_g_K": 0.246, "mean_on_site_force_constant_N_per_m": {"Cu": 73, "Ga": 126, "Te": 136}, "rms_displacement_along_one_axis_at_298_K_Å": {"Cu": 0.123, "Ga": 0.107, "Te": 0.1}, "rms_displacement_along_one_axis_at_0_K_Å": {"Cu": 0.051, "Ga": 0.045, "Te": 0.038}, "rms_displacement_by_axis_at_298_K_Å": {"Cu": {"c": 0.123, "perpendicular to c": 0.124}, "Ga": {"c": 0.106, "perpendicular to c": 0.108}, "Te": {"c": 0.1, "perpendicular to c": 0.1}}}, "measured": ["Measured: Debye temperature 226 K (chalcopyrite, calorimetric, 0 K value, low-temperature specific heat).", "Measured: Debye temperature 183 K (chalcopyrite).", "Measured: Debye temperature 226.2 K (low-temperature limit, T to 0 K)."], "ground_state": {"method": "r²SCAN+rVV10", "program": "dft", "energy_above_hull_meV_per_atom": 0, "magnetic_order": "none"}, "notes_on_the_results": {"notes": ["The zone's boundary is listed only where a wave doubles the cell. The softest mode there has 62% of its kinetic energy on Te, 24% on Cu and 15% on Ga. Cu moves furthest.", "The remaining notes are on the crystal's structure and ground state.", "Learned potentials relaxed some other structures of this formula and put them higher, and DFT didn't calculate them, so one may still be lower."]}, "run_times": {"this_property": ["r²SCAN+rVV10 single point (8 atoms, 256 k-points): 23 s on 4 vCPUs (AMD EPYC).", "r²SCAN+rVV10 single point, 31 runs: from 15 s (8 atoms, 256 k-points) to 71 s (16 atoms, 128 k-points) on 16 vCPUs, summing to 18 min.", "r²SCAN DFPT permittivity and Born charges with their ground state (8 atoms, 200 k-points, further k-points of its own for the field's response): 4.6 min on 4 vCPUs (Intel Xeon Platinum 8259CL).", "phonopy, phonon spectrum and thermal properties from given force constants (8 atoms): 3 s on 4 vCPUs (AMD EPYC).", "phonopy, phonon density of states from given force constants (8 atoms): 2 s on 4 vCPUs (AMD EPYC).", "phonopy, phonon dispersion from given force constants (8 atoms): 2 s on 4 vCPUs (AMD EPYC).", "Together these used 5.1 vCPU-hours."]}}